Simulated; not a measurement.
{"formula": "Hf2(CN2)N2", "space_group": "P-3m1", "property": "point defect", "of": {"defect": "interstitial N"}, "method": {"name": "HSE06 supercell at one k-point, with the atoms held where r²SCAN left them after a search in PBEsol, and corrected for its size", "program": "VASP 6.6.1, with our DFT code for the band gap and the permittivities, and pydefect 0.10.1 for the correction", "known_error": "This sort of defect wasn't checked systematically, but donors' levels deeper than 0.1 eV were 0.3 eV from measured ones on average, and anion vacancies' 0.5 eV."}, "notes": ["Charges from +3 to −3 were calculated, in a supercell of 63 atoms whose images lie 10.1 Å apart. There, at one mean-value k-point, away from Γ, VASP relaxed 23 defect structures with PBEsol, and then, with r²SCAN, the best at each charge that the defect held. A relaxation stops, often at its first step in the second functional, once it is predicted to gain under 4 meV more in the first or 8 meV in the second, and that gain is counted. One that runs out of steps may have up to 50 meV left. The size correction (after Kumagai and Oba) uses a static permittivity of 16.9 to 18.3 by axis.", "The search stops at a charge of +3, though the defect has more electrons to lose. So a level may be missing where the Fermi level is low.", "Each charge's spin was chosen at a k-point that splits degenerate levels, and in PBEsol unless another came close there, so a higher one may be the true one. Only its likeliest places were calculated, so a lower one may have been missed. Only the nearest neighbours are listed, so longer bonds may be left out.", "The remaining notes are on the crystal's structure and ground state.", "The gap in r²SCAN is typically 20 to 30% too narrow, by our tests."], "caution": "Some of these results are doubtful; see the notes after them.", "structure": {"cell": {"a": 3.515, "c": 8.04}, "sites": [["Hf", "2d", "1/3", "2/3", 0.3358], ["C", "1a", 0, 0, 0], ["N", "2c", 0, 0, 0.1524], ["N", "2d", "1/3", "2/3", 0.6057]], "relaxed_in": "r²SCAN", "starting_structure": "a calculated one, made by putting other elements into a structure from the Materials Project or the Crystallography Open Database and relaxing it with the learned potential PET-OMat"}, "values": {"host_band_gap_eV": 3.54, "stable_charges": [3, 1, -1, -2, -3], "further_charges_may_be_stable": true, "transition_levels": [{"charges": "+3/+1", "above_valence_band_eV": 0.71, "below_conduction_band_eV": 2.83}, {"charges": "+1/-1", "above_valence_band_eV": 1.19, "below_conduction_band_eV": 2.36}, {"charges": "-1/-2", "above_valence_band_eV": 2.33, "below_conduction_band_eV": 1.21}, {"charges": "-2/-3", "above_valence_band_eV": 2.59, "below_conduction_band_eV": 0.95}]}, "ground_state": {"method": "r²SCAN", "program": "our DFT code", "energy_above_hull_meV_per_atom": 0, "magnetic_order": "none"}, "notes_on_the_results": {"notes": ["VASP then ran HSE06 on eight of the defect's structures and on the perfect cell, with the atoms held. Those are the states that were stable in r²SCAN or might become so, and the hybrid hasn't tested any other charge. The valence-band top is the perfect cell's highest level, moved by r²SCAN's step from its k-point to the true top, and the gap of 3.5 eV is HSE06's by our DFT code. These values leave out spin–orbit coupling, which hardly changes the ground state's gap.", "As the Fermi level rises through the gap, the defect's charge goes from +3 to +1, then −1, then −2, then −3. (+3/+1) lies 0.71 eV above the valence-band top and 2.83 eV below the conduction-band bottom. It takes more than one electron at once, but there the charge +2 lies 0.00 eV higher, so near that a negative U isn't shown. (+1/−1) lies 1.19 eV above the valence-band top and 2.36 eV below the conduction-band bottom. It takes more than one electron at once, but there the charge 0 lies 0.08 eV higher, so near that a negative U isn't shown. (−1/−2) lies 2.33 eV above the valence-band top and 1.21 eV below the conduction-band bottom. (−2/−3) lies 2.59 eV above the valence-band top and 0.95 eV below the conduction-band bottom.", "Counting from the valence-band top, the study from r²SCAN's energies, in the same gap, has (+3/+2) at 0.70 eV; (+2/+1) at 0.75 eV; (+1/−1) at 1.04 eV; (−1/−2) at 2.09 eV; (−2/−3) at 2.54 eV.", "At a charge of −3, it has 1 C at 1.32 Å and 1 Hf at 2.05 Å. At a charge of −2, with one unpaired electron and 85% of the atoms' spin on two N, it has 1 C at 1.31 Å. At a charge of −1, it has 1 C at 1.30 Å. At a charge of +1, it has 2 N at 1.48 Å. At a charge of +3, it has 2 N at 1.33 Å.", "At a charge of 0, HSE06 leaves a force of 0.9 eV/Å, net of any in the perfect cell, on an atom of a localised state that misses being stable by 0.08 eV, so that state might gain up to some tenths of an eV by relaxing.", "HSE06 often makes so wide a gap too narrow, by a few tenths of an eV or, in the widest, by over 2 eV, so levels may lie further from one edge or both than is given, and one just inside the true gap may be missed."]}, "run_times": {"this_property": ["Our DFT code, r²SCAN single point (7 atoms, 144 k-points): 6 s on 4 vCPUs (AMD EPYC).", "Our DFT code, HSE06 single point with band energies (7 atoms, 144 k-points, bands at 1 k-point): 23 s on 16 vCPUs (AMD EPYC).", "Our DFT code, r²SCAN single point with band energies (7 atoms, 243 k-points, bands at 4 k-points): 6 s on 4 vCPUs (AMD EPYC).", "Our DFT code, r²SCAN DFPT Γ-point phonons, permittivity and Born charges with their ground state (7 atoms, 144 k-points, further k-points of its own for the field's response): 16 s on 16 vCPUs (AMD EPYC).", "pydefect, finite-size charge corrections, 41 runs: 2 to 5 s each on 4 vCPUs, summing to 1.7 min.", "Its runs, timed or not, include those on the perfect crystal, and the semilocal search for the defect's structures."]}}